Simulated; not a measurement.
{"formula": "YAgAl2", "space_group": "Cmcm", "property": "Bader charges", "method": {"name": "r²SCAN, with Bader's analysis of the density", "program": "our DFT code", "known_error": "In our tests on over 100 crystals, our DFT code's and VASP's mean charges of an element differed by 0.01 e in the median, and by about 0.3 e at most, in perchlorates, where our DFT code's match a calculation with all the electrons."}, "notes": ["A Bader charge is not an oxidation state: in a salt it's usually smaller, and in an alloy it also counts how the atoms share the space.", "Our own script averages the atoms' charges, and gives any maximum of the density on a bond between two like atoms of a non-metal or metalloid to those atoms.", "Electrons between the atoms, as in an electride, count as an atom's unless the density has a maximum there."], "values": {"mean_charges_e": {"Y": 1.56, "Ag": -1.85, "Al": 0.14}, "mean_basin_volumes_Å3": {"Y": 16.4, "Ag": 27.2, "Al": 17.6}}, "structure": {"cell": {"a": 4.492, "b": 10.361, "c": 6.773}, "sites": [["Y", "4c", 0, 0.0838, 0.25], ["Ag", "4c", 0, 0.7936, 0.25], ["Al", "8f", 0, 0.3758, 0.0537]], "relaxed_in": "r²SCAN", "starting_structure": "a calculated one from the Alexandria database"}, "ground_state": {"method": "r²SCAN", "program": "our DFT code", "energy_above_hull_meV_per_atom": 48, "magnetic_order": "none"}, "notes_on_the_results": {"notes": ["The remaining notes are on the crystal's structure and ground state.", "Another structure of this formula, one built by analogy with a form of PrAgAl₂, in space group R-3m, lies 30 meV per atom below the crystal."]}, "run_times": {"this_property": ["Our DFT code, r²SCAN single point with Bader charges (8 atoms, 576 k-points): 21 s on 4 vCPUs (AMD EPYC)."]}}